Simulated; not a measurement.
{"step": "CCH2CHCCCHCHC* → CCHCHCCCHCHC* + H*", "face": "Ir(100)", "about": "Part of a network of reactions for the thermal atomic layer deposition of Ir on itself. The slab was cut from the crystal at rev-vdW-DF2's lattice (a = 3.859 Å), and is 7.7 Å thick, with its lowest 60% of atoms held. In rev-vdW-DF2 its surface energy is 22% above that of the lowest face that was tried, (111). In rev-vdW-DF2's tests of this slab with Cl, CO and an adatom, a finer k-mesh than the energies' moved an energy of adsorption by up to 0.009 eV (0.5%), a wider cell (where the site was the same) by 0.02 eV (0.9%), and more held layers by 0.06 eV (3.3%), where the percentages are of those energies' mean size. This face is as it was cut. A real clean Ir(100) takes on a denser, nearly hexagonal top layer, which many adsorbates undo, and which wasn't calculated.", "method": "Plane-wave PAW DFT in our DFT code. rev-vdW-DF2 made the structures and vibrations, from starts that learned potentials proposed, and r²SCAN+rVV10, optB88-vdW and RPBE are single points on those structures. optB88-vdW is close kin to rev-vdW-DF2, so their agreement shows little, and RPBE has no dispersion, so it binds large fragments too weakly. A star marks what is adsorbed. Each fragment is alone in its cell on a clean face, where a film that grows is crowded and rough. Energies are electronic, with no zero-point energy unless they say so. The slab is Ir80, with its lowest 48 atoms held, in a cell of 1.19 nm² by 25 Å, with a dipole correction. Its k-mesh is 2×2 shifted for structures and 3×3 shifted for energies, which are extrapolated from a Gaussian smearing of 0.2 eV. Each energy had a search for lower electronic states. rev-vdW-DF2's also tested for a magnet, and the other methods have spin only where it found one. Wavenumbers are with the slab held still, so by the reduced mass the stretch of a bond to one of its atoms is too low, by up to about half where that atom is much the lighter. Reactants and products are each at their lowest found, and apart, from runs that aren't among those timed here. Atoms count as bonded within 1.22 times the sum of their covalent radii plus 0.1 Å, and hollows of different stacking aren't told apart.", "search": "The learned potential PET-MAD began 18 scans and 40 guesses with the bonds half made, and refined the lowest, which it also tried at 24 other places. Another learned potential climbed from 32 copies of the lowest tops. DFT tried 3 of the lowest paths, and a lower one may exist. Moves between sites and conformers are taken to be faster than the step. One calculator jumped between all these structures, which is the likely cause of any warning on its trajectory's energy.", "known_errors": ["Against 15 barriers of small molecules on Ru, Rh, Ir and NiAl, derived from measurements (three are those of functionals that match molecular beams, one of them RPBE), the mean absolute error was 0.41 eV (46% of the mean size) in rev-vdW-DF2, 0.50 (55%) in r²SCAN+rVV10, 0.35 (39%) in optB88-vdW and 0.16 (18%) in RPBE. On average rev-vdW-DF2 put the 7 from the gas 0.56 eV (77%) too low, the 5 splittings on the surface 0.29 eV (31%) too low and the 3 recombinations 0.28 eV (22%) too high. In rev-vdW-DF2, 29 differences between them of over 0.2 eV (0.87 on average) were 58% off, and 86% had the right sign. So rev-vdW-DF2 missed our pass mark (0.2 eV and 25%, with differences under 50% off and 85% right in sign). RPBE met it. Trends between faces are barely tested. No measured case had a halogen, a precursor or a large ligand, or was on Mo or a silicide.", "A random 162 steps were searched again on PET-MAD alone, about three times as hard and from another seed. In rev-vdW-DF2 its top was over 0.1 eV lower (about 14% of a typical barrier) in 24, and that much higher in 11. Only 10 of the lower ones were converged saddles that lead to the products, and those were at most 0.5 eV lower.", "As a test of the program alone, VASP made r²SCAN+rVV10 single points on the same structures for 1099 steps of smaller fragments without spin. Its barriers differed from our DFT code's by a mean 0.004 eV (0.6% of their mean size), and by at most 0.03."], "outcome": "The top is a saddle that was converged on DFT's forces, with a negative curvature along its mode. DFT relaxations from its two sides gave the structures before and after it. Those could stop at 0.05 eV/Å, so either may be a shelf and no true minimum.", "top_above_the_reactants_eV": {"rev-vdW-DF2": 0.79, "r²SCAN+rVV10": 0.78, "optB88-vdW": 0.87, "RPBE": 0.89, "range": "0.11 eV, 13% of their mean size (0.09 eV without RPBE)"}, "reaction_energy_eV": {"rev-vdW-DF2": -0.18, "r²SCAN+rVV10": -0.28, "optB88-vdW": -0.1, "RPBE": -0.06, "range": "0.22 eV, 142% of their mean size (0.18 eV without RPBE)", "signs": "agree"}, "rates": {"about": "By transition-state theory, at kT/h over the highest in free energy of the top and the two sides, with no tunnelling, diffusion or count of equivalent paths. Where two fragments meet, a constant is per site, and is to be multiplied by both coverages. The adsorbate's atoms vibrate harmonically on a rigid slab, with imaginary modes and those under 50 cm⁻¹ raised to that, which understates the entropy of what is loosely bound.", "°C": [200, 300, 400], "forward": {"rev-vdW-DF2_zero_point_change_to_the_top_eV": -0.16, "rev-vdW-DF2_prefactor_over_the_top_at_300_°C_per_s": "9.6e+12", "log10_rate_constant_per_s": {"rev-vdW-DF2": [6.2, 7.4, 8.3], "r²SCAN+rVV10": [6.3, 7.5, 8.4], "optB88-vdW": [5.3, 6.7, 7.7], "RPBE": [5.1, 6.5, 7.5], "range": [1.2, 1.0, 0.9], "range_without_RPBE": [1.0, 0.8, 0.7]}}, "backward": {"rev-vdW-DF2_zero_point_change_to_the_top_eV": 0.0, "rev-vdW-DF2_prefactor_over_the_top_at_300_°C_per_s": "7.0e+12", "log10_rate_constant_per_s": {"rev-vdW-DF2": [2.6, 4.4, 5.7], "r²SCAN+rVV10": [1.6, 3.6, 5.0], "optB88-vdW": [2.5, 4.4, 5.6], "RPBE": [2.7, 4.5, 5.8], "range": [1.1, 0.9, 0.8], "range_without_RPBE": [1.0, 0.8, 0.7]}}}, "in_rev-vdW-DF2": {"apart": {"CCH2CHCCCHCHC*": "C to 2 Ir (×4); C to 1 Ir (×3)", "CCHCHCCCHCHC*": "C to 2 Ir (×3); C to 1 Ir (×4); C to 3 Ir", "H*": "H to 2 Ir"}, "along_the_path": {"before": {"eV_against_the_top_on_the_structures_mesh": -0.57, "parting_C10–H12_Å": 1.1, "bonded": "C to 2 Ir (×4); C to 1 Ir (×3)"}, "top": {"eV_against_the_top_on_the_structures_mesh": 0.0, "parting_C10–H12_Å": 1.47, "bonded": "C to 2 Ir (×4); C to 1 Ir (×3); H to 1 Ir"}, "after": {"eV_against_the_top_on_the_structures_mesh": -0.87, "parting_C10–H12_Å": 2.72, "bonded": "C to 2 Ir (×4); C to 1 Ir (×4); H to 2 Ir"}}, "at_the_top": {"bonds_to_the_slab_Å": {"C1–Ir(s)": [1.86, 2.03], "C2–Ir(s)": [2.32], "C4–Ir(s)": [2.2], "C6–Ir(s)": [2.03, 2.17], "C7–Ir(s)": [2.06, 2.16], "C8–Ir(s)": [2.18], "H12–Ir(s)": [1.7], "C13–Ir(s)": [1.89, 2.01]}, "own_bonds_Å": {"C1–C2": 1.4, "C2–C4": 1.47, "C4–C6": 1.44, "C6–C7": 1.46, "C7–C8": 1.44, "C8–C10": 1.48, "C10–C13": 1.46}, "bader_charge_e": -0.94, "bader_charges_e": {"C1": -0.34, "C2": -0.03, "C4": -0.06, "C6": -0.21, "C7": -0.19, "C8": -0.07, "C10": -0.03, "C13": -0.32}, "work_function_eV": {"clean": 5.81, "with_it": 4.62}, "d_band_centre_of_the_bonded_atoms_when_clean_eV": -2.02, "largest_move_of_a_slab_atom_Å": 0.28, "wavenumbers_cm-1": "821i 189 199 264 303 339 354 396 421 440 448 490 496 519 528 629 651 693 754 771 856 873 949 971 1021 1044 1116 1149 1196 1212 1256 1323 1370 1399 1773 2973 3041 3055 3069", "structure_Å": "C1 0.00 0.00 1.39; C2 -0.94 0.69 2.17; H3 -1.48 0.18 2.97; C4 -0.99 2.16 2.16; H5 -1.66 2.63 2.89; C6 -0.02 2.98 1.49; C7 -0.02 4.44 1.53; C8 0.89 5.34 2.19; H9 1.63 4.99 2.91; C10 0.42 6.75 2.18; H11 0.38 7.31 3.13; H12 1.54 7.62 1.78; C13 -0.73 6.84 1.30; Ir(s) -1.58 -0.24 0.14; Ir(s) 1.34 -0.26 0.13; Ir(s) -1.60 2.53 0.08; Ir(s) 1.33 2.47 0.06; Ir(s) -1.43 5.26 0.27; Ir(s) 1.42 5.16 0.08; Ir(s) 1.30 7.89 0.13; Ir(s) -1.55 8.00 0.05"}}, "run_times": ["a search for a fragment's poses with the learned potential PET-MAD (93 atoms): 689 s on 16 vCPUs (AMD EPYC).", "a search for a step's saddles with the learned potential PET-MAD (93 atoms): 850 s on 16 vCPUs (Intel Xeon).", "rev-vdW-DF2 search for a saddle and its ends in our DFT code, with the learned potential PET-MAD choosing the steps, 2 runs (93 atoms): 588 to 1,273 s each on 16 vCPUs (AMD EPYC, Intel Xeon).", "rev-vdW-DF2 relaxation of a slab in our DFT code (80 atoms): 58 s on 16 vCPUs (Intel Xeon).", "rev-vdW-DF2 single point on a slab in our DFT code, with a search for lower electronic states, 3 runs (80 to 93 atoms): 29 to 776 s each on 16 vCPUs (AMD EPYC).", "r²SCAN+rVV10 single point on a slab in our DFT code, with a search for lower electronic states, 2 runs (80 to 93 atoms): 193 to 347 s each on 16 vCPUs (AMD EPYC).", "optB88-vdW single point on a slab in our DFT code, with a search for lower electronic states, 2 runs (80 to 93 atoms): 49 to 62 s each on 16 vCPUs (AMD EPYC).", "RPBE single point on a slab in our DFT code, with a search for lower electronic states, 2 runs (80 to 93 atoms): 56 to 113 s each on 16 vCPUs (AMD EPYC, Intel Xeon).", "searches for saddles and their ends with a learned potential, and not DFT (93 atoms): 25 s on one shared H100.", "rev-vdW-DF2 force constants of an adsorbate by finite differences in our DFT code, 3 runs (93 atoms): 433 to 955 s each on 16 vCPUs (AMD EPYC)."]}